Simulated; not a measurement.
{"formula": "Np2Au3Al4Si2", "space_group": "Cmmm", "property": "Bader charges", "method": {"name": "r²SCAN, with Bader's analysis of the density", "program": "our DFT code", "known_error": "In our tests on over 100 crystals, our DFT code's and VASP's mean charges of an element differed by 0.01 e in the median, and by about 0.3 e at most, in perchlorates, where our DFT code's match a calculation with all the electrons."}, "notes": ["Sites are numbered by element in the order of the structure's list, and are given only where an element's atoms differ by 0.05 e or more.", "A Bader charge is not an oxidation state: in a salt it's usually smaller, and in an alloy it also counts how the atoms share the space.", "Our own script averages the atoms' charges, and gives any maximum of the density on a bond between two like atoms of a non-metal or metalloid to those atoms.", "Electrons between the atoms, as in an electride, count as an atom's unless the density has a maximum there.", "The values leave out spin–orbit coupling.", "The remaining notes are on the crystal's structure and ground state.", "A partly filled 5f shell has several states in r²SCAN, and a calculation can end in one that is up to 0.1 eV per atom above the lowest, with another gap and another ranking of the magnetic orders. In our tests, r²SCAN's volumes for metals with moments on uranium, plutonium or americium ran from 6% too small to 15% too large.", "The ground state's moments on neptunium are the spins alone, without the orbital moments that spin–orbit coupling brings. The real moments on neptunium, and their order, may be quite different, and in many such metals they vanish.", "DFT can miss strong correlation in the 5f bands of neptunium, so the real states at the Fermi level may be quite different.", "r²SCAN can give a metal moments that are too large, or that the real one lacks, and can choose the wrong order."], "caution": "The crystal's structure or ground state is in some doubt; see the notes after the results.", "values": {"mean_charges_e": {"Np": 1.49, "Au": -3.05, "Al": 1.82, "Si": -0.54}, "charges_of_unlike_sites_e": {"Au1": -3.69, "Au2": -2.74}, "mean_basin_volumes_Å3": {"Np": 22.1, "Au": 33.5, "Al": 7.8, "Si": 19.2}}, "structure": {"cell": {"a": 4.237, "b": 23.865, "c": 4.234}, "sites": [["Np", "4i", 0, 0.1794, 0], ["Au", "2a", 0, 0, 0], ["Au", "4j", 0, 0.3764, 0.5], ["Al", "4i", 0, 0.4373, 0], ["Al", "4j", 0, 0.0628, 0.5], ["Si", "4j", 0, 0.2741, 0.5]], "relaxed_in": "r²SCAN", "starting_structure": "a guess, made by putting other elements into another crystal's structure, and relaxing or resizing it with learned potentials"}, "ground_state": {"method": "r²SCAN", "program": "our DFT code", "energy_above_hull_meV_per_atom": 0, "magnetic_order": "ferromagnetic", "kind_of_order_is_decided_in_this_method": false}, "notes_on_the_results": {"notes": ["The remaining notes are on the crystal's structure and ground state.", "The magnetic order is undecided, since an order that lay near or below parallel spins in rougher runs has no final run on this structure.", "Relaxing the crystal in its magnetic order failed or led to another order, so its structure is not its own minimum.", "A distortion to a lower symmetry strains the crystal by up to 0.3% and shifts atoms by up to 0.02 Å, which is averaged out in the structure that is given.", "Spin–orbit coupling takes the ground state's density of states at the Fermi level from 0.36 to 0.43 per eV per atom."]}, "run_times": {"this_property": ["Our DFT code, r²SCAN single point with Bader charges (22 atoms, 210 k-points, spin-polarised): 7.1 min on 16 vCPUs (Intel Xeon)."]}}